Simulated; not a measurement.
{"material": "amorphous SiO₂/largely crystalline HfO₂ with an oxide layer of Pr, at 10.9×10¹⁴ cations/cm²", "family": "thinner and thicker dipole layers between amorphous silica and largely crystalline hafnia", "design": {"dopant": "Pr", "codopant": null, "share": 50, "cations": 12}, "added_cations_1e14_per_cm2": {"Pr": 10.88}, "method": "Learned potentials made this structure. NEP89 quenched the two films, and PET-MAD relaxed them, and then, with every mass set to 25 u, melted the middle of the stack at 5000 K, held it at 3200 K for 4.5 ps, cooled it to 1400 K in 9 ps and then to 100 K, and relaxed it. r²SCAN in our DFT code at 500 eV (PAW, Γ point, dipole correction) then relaxed it for up to 12 steps, towards 0.12 eV/Å. Atoms tagged 0 stayed where the potentials put them, and those tagged 2 moved as one body. The undoped stacks' and crystalline oxides' values were calculated beforehand in our DFT code, with the same PAW files. A threshold shift is the vacuum step of a blank, which is the same stack with a layer of HfO₂, less this stack's. The learned potential is poor for open 4f shells, so it melted La in place of Pr, and only the DFT relaxation tells the two apart. There Pr is trivalent, with its 4f electrons held in the core, so their levels are left out of the gap. The blank's layer has as many cations as this one. What HSE06 adds to the blank is taken from a blank with eight. No cell was tested for whether bonds still join the silica to the hafnia.", "check_against_measurements": "At this dose the method failed its check. With La, Al and Y, mean shifts from the blank were 0.37 V off, where predicting no shift gives 0.29, though the three came out in the measured order. From the stack with no layer, which wasn't the check's zero, they were 0.20 V off. The measured values were interpolated or scaled from other doses, and the other elements and quantities are unchecked at this one. No measured shift was compared for Pr.", "limits": "There is no silicon channel, gate metal or fixed charge, and the layer was put at the interface by hand. The potentials have no explicit long-range electrostatics. PET-MAD's energies favour large dipoles more than r²SCAN's do, so it probably exaggerates differences between layers. The slab's free faces can set its gap. The melt's height is fixed by an assumed volume for each oxide, which the added thickness mostly repeats.", "note": "This is one small glass. Its step scatters from glass to glass by 0.6 to 1.2 V, depending on the layer, so only the mean of many is a prediction. A state's shares are as our DFT code divides it among the atoms, and another division would give other shares.", "caution": "Some of these results are doubtful; see the notes after them.", "zero_of_the_shifts": "The blank only adds HfO₂ to HfO₂, which should shift nothing, yet its vacuum step lies 0.41 ± 0.05 V from that of the stack with no layer, for an unknown cause. So the zero of these shifts is unsure by about that much, and those from the blank were mostly more negative than the measured ones.", "threshold_shift_of_all_cells_V": {"mean": -0.858, "standard_error": 0.08, "cells": 127, "mean_from_the_stack_with_no_layer": -0.445}, "r2SCAN": {"vacuum_step_hafnia_less_silica_eV": -1.863, "slab_gap_eV": 3.577, "highest_filled_state_shares": {"Si": 0.02, "O": 0.95, "Hf": 0.0, "Pr": 0.04}, "lowest_empty_state_shares": {"Si": 0.0, "O": 0.39, "Hf": 0.6, "Pr": 0.0}, "threshold_shift_V": 0.2, "largest_force_left_eV_per_angstrom": 0.092, "dopants": {"Pr": {"effective_coordination_number": 5.48, "oxygen_bond_angstrom": 2.407, "share_of_its_oxygens_on_Si": 0.5, "share_of_its_oxygens_on_Hf": 0.54}}, "Si_O_Si_bridges": 37, "oxygens_on_one_Si": 22, "O_O_bonds": 0}, "structure_from_the_learned_potentials": {"cell_angstrom": [10.5, 10.5, 31.0], "elements": "Si O O Si O O O O O O O O O O Si O O O O Si O Si O Si O O O Si O O Si O Si Si O O O O O Si O O Si Si Si Si Si O O O O O O Si Si O O O Si Si Si Si O O O O O O Si Si O O O O O Hf O O Hf Hf O O O Hf Hf O Hf O Hf O O Hf O O O O O O O O O O Hf Hf O Hf O Hf Hf Hf O O Hf O O O O O O O O Hf O O O O O O Hf O O Hf O Hf Hf O Hf O Hf Hf Hf O O O O O Pr O O O Pr O O Pr Pr Pr Pr O Pr Pr O O O Pr Pr O Pr O Pr O O O O O", "tags": "011000001100101101111111010100100110011011101011111001101100001100000110122221121212221222111222221221211121111121112211121121211222111122212122111111111111111111111111111111", "positions_angstrom": [[5.218, 5.362, 7.958], [10.38, 4.361, 12.46], [8.173, 3.969, 9.299], [4.324, 3.213, 6.07], [1.137, 1.319, 5.885], [6.629, 0.207, 6.088], [0.399, 10.289, 8.04], [4.559, 6.758, 7.4], [2.525, 4.362, 12.747], [2.221, 7.65, 18.383], [2.836, 3.386, 5.428], [2.194, 7.564, 6.615], [0.926, 8.233, 9.893], [7.838, 1.337, 8.205], [1.268, 2.623, 9.279], [7.722, 6.64, 9.023], [4.456, 1.588, 6.198], [9.126, 9.322, 9.813], [6.867, 6.477, 11.452], [4.093, 10.109, 14.76], [5.38, 5.629, 9.531], [4.695, 9.519, 9.344], [3.082, 3.164, 15.016], [8.209, 0.215, 17.23], [0.028, 6.51, 5.467], [10.271, 0.05, 11.959], [10.154, 7.907, 7.62], [0.228, 7.088, 10.832], [5.563, 3.87, 5.194], [4.366, 4.037, 7.492], [2.738, 2.847, 13.464], [4.326, 9.26, 6.247], [7.028, 4.199, 5.895], [8.801, 5.431, 8.935], [9.837, 7.938, 11.916], [3.38, 8.829, 8.612], [7.637, 2.713, 6.104], [5.794, 8.309, 9.646], [7.731, 4.619, 17.358], [1.472, 2.885, 6.164], [1.458, 3.97, 10.244], [7.78, 9.722, 12.157], [6.64, 6.126, 13.042], [0.607, 7.782, 6.297], [1.281, 4.628, 11.697], [0.201, 0.11, 6.418], [9.198, 9.454, 11.468], [1.343, 2.056, 13.227], [1.377, 6.297, 11.665], [8.065, 6.433, 13.775], [4.386, 10.21, 10.743], [1.792, 2.91, 7.756], [9.182, 0.542, 6.107], [6.415, 6.839, 9.966], [8.553, 2.354, 9.33], [9.522, 5.233, 7.517], [8.105, 1.865, 10.795], [10.159, 2.342, 9.162], [10.381, 8.952, 8.853], [7.81, 1.194, 6.603], [5.103, 0.162, 6.64], [3.623, 8.076, 7.186], [9.936, 5.967, 9.996], [2.644, 10.159, 14.096], [5.194, 0.178, 8.247], [0.514, 9.245, 5.583], [6.644, 5.122, 7.19], [0.252, 3.848, 5.691], [9.777, 5.136, 5.929], [8.619, 7.852, 17.291], [2.016, 1.446, 10.018], [8.309, 4.967, 5.208], [3.431, 1.78, 21.605], [5.48, 8.462, 23.982], [5.481, 5.743, 23.797], [1.983, 6.997, 25.379], [1.982, 5.744, 23.797], [0.597, 1.59, 21.063], [8.933, 5.858, 21.623], [5.478, 1.742, 25.371], [7.144, 10.216, 21.907], [3.728, 0.449, 25.735], [2.067, 9.788, 20.023], [7.229, 9.58, 24.268], [0.23, 4.334, 24.285], [1.977, 3.217, 23.989], [3.646, 8.566, 19.676], [7.226, 2.889, 25.805], [8.977, 1.742, 25.373], [8.98, 3.22, 23.992], [1.986, 4.255, 20.208], [3.854, 3.273, 20.216], [5.975, 2.252, 17.369], [7.229, 8.143, 25.801], [1.973, 0.493, 23.784], [8.984, 5.748, 23.804], [8.976, 0.495, 23.784], [1.982, 8.464, 23.981], [3.206, 7.064, 21.015], [0.227, 2.888, 25.806], [5.478, 0.491, 23.783], [8.166, 7.606, 18.825], [3.73, 4.332, 24.278], [2.004, 0.33, 21.703], [0.28, 6.874, 21.193], [7.104, 8.957, 20.044], [3.731, 8.145, 25.8], [1.936, 5.699, 21.664], [0.083, 3.367, 20.288], [2.425, 8.577, 16.591], [7.663, 7.407, 21.361], [3.71, 4.535, 22.096], [5.48, 6.996, 25.38], [4.231, 0.734, 15.996], [5.67, 2.246, 20.563], [5.169, 4.65, 19.516], [7.226, 0.447, 25.74], [3.733, 5.7, 25.752], [0.372, 3.361, 18.259], [8.95, 9.898, 20.084], [5.162, 10.136, 19.991], [3.731, 9.58, 24.264], [7.352, 4.703, 22.121], [4.009, 9.327, 17.829], [7.231, 5.7, 25.758], [5.524, 7.627, 19.611], [8.981, 8.466, 23.99], [0.233, 9.801, 22.175], [9.174, 0.592, 21.632], [5.48, 3.216, 23.986], [0.238, 5.701, 25.761], [1.976, 1.742, 25.372], [0.146, 4.462, 22.119], [5.229, 0.693, 21.714], [4.954, 0.652, 17.97], [9.251, 9.357, 17.271], [0.232, 9.582, 24.266], [0.225, 0.447, 25.741], [8.983, 6.999, 25.386], [9.668, 4.769, 17.409], [7.229, 4.334, 24.283], [4.808, 5.211, 16.04], [3.728, 2.89, 25.801], [0.235, 8.145, 25.8], [7.26, 2.18, 13.52], [3.774, 9.734, 22.161], [1.801, 1.903, 16.745], [3.954, 2.075, 12.729], [1.752, 7.155, 15.26], [5.614, 7.318, 13.511], [0.216, 8.467, 19.527], [9.213, 4.873, 19.781], [3.457, 1.961, 18.622], [6.032, 1.143, 11.856], [5.927, 6.144, 17.653], [5.506, 6.079, 21.479], [5.707, 2.941, 15.135], [9.847, 6.792, 17.019], [2.226, 0.177, 11.847], [7.122, 8.95, 14.348], [6.923, 10.222, 18.22], [10.209, 4.306, 15.602], [5.35, 10.355, 13.775], [10.283, 6.113, 14.273], [9.403, 2.191, 12.839], [8.848, 1.541, 17.829], [3.797, 6.166, 14.327], [7.699, 0.242, 15.711], [7.344, 2.995, 19.118], [7.367, 7.619, 16.335], [5.869, 4.766, 13.417], [4.18, 8.586, 15.411], [1.436, 10.236, 16.847], [8.776, 2.354, 20.848]]}, "structure_after_r2SCAN": {"cell_angstrom": [10.5, 10.5, 31.0], "elements": "Si O O Si O O O O O O O O O O Si O O O O Si O Si O Si O O O Si O O Si O Si Si O O O O O Si O O Si Si Si Si Si O O O O O O Si Si O O O Si Si Si Si O O O O O O Si Si O O O O O Hf O O Hf Hf O O O Hf Hf O Hf O Hf O O Hf O O O O O O O O O O Hf Hf O Hf O Hf Hf Hf O O Hf O O O O O O O O Hf O O O O O O Hf O O Hf O Hf Hf O Hf O Hf Hf Hf O O O O O Pr O O O Pr O O Pr Pr Pr Pr O Pr Pr O O O Pr Pr O Pr O Pr O O O O O", "tags": "011000001100101101111111010100100110011011101011111001101100001100000110122221121212221222111222221221211121111121112211121121211222111122212122111111111111111111111111111111", "positions_angstrom": [[5.218, 5.362, 7.958], [10.345, 4.241, 12.331], [8.136, 3.97, 9.281], [4.324, 3.213, 6.07], [1.137, 1.319, 5.885], [6.629, 0.207, 6.088], [0.399, 10.289, 8.04], [4.559, 6.758, 7.4], [2.483, 4.222, 12.721], [2.252, 7.058, 18.159], [2.836, 3.386, 5.428], [2.194, 7.564, 6.615], [0.927, 8.223, 9.912], [7.838, 1.337, 8.205], [1.248, 2.601, 9.256], [7.722, 6.658, 8.937], [4.456, 1.588, 6.198], [9.118, 9.286, 9.812], [6.992, 6.352, 11.342], [4.006, 9.864, 14.637], [5.376, 5.631, 9.526], [4.699, 9.504, 9.334], [3.046, 2.845, 14.942], [8.235, -0.291, 17.137], [0.028, 6.51, 5.467], [10.213, -0.004, 11.966], [10.154, 7.907, 7.62], [0.216, 7.05, 10.824], [5.563, 3.87, 5.194], [4.366, 4.037, 7.492], [2.705, 2.662, 13.376], [4.326, 9.26, 6.247], [7.028, 4.199, 5.895], [8.778, 5.425, 8.917], [9.818, 7.878, 11.916], [3.38, 8.829, 8.612], [7.637, 2.713, 6.104], [5.807, 8.304, 9.647], [7.668, 4.04, 17.11], [1.472, 2.885, 6.164], [1.504, 3.963, 10.174], [7.72, 9.603, 12.124], [6.627, 5.917, 12.884], [0.607, 7.782, 6.297], [1.267, 4.545, 11.636], [0.201, 0.11, 6.418], [9.163, 9.386, 11.468], [1.307, 1.92, 13.09], [1.339, 6.219, 11.674], [8.002, 6.307, 13.687], [4.342, 10.159, 10.738], [1.792, 2.91, 7.756], [9.182, 0.542, 6.107], [6.443, 6.829, 9.919], [8.532, 2.359, 9.335], [9.522, 5.233, 7.517], [8.08, 1.859, 10.8], [10.136, 2.364, 9.147], [10.381, 8.952, 8.853], [7.81, 1.194, 6.603], [5.103, 0.162, 6.64], [3.623, 8.076, 7.186], [9.919, 5.952, 9.978], [2.539, 10.11, 14.061], [5.194, 0.178, 8.247], [0.514, 9.245, 5.583], [6.644, 5.122, 7.19], [0.252, 3.848, 5.691], [9.777, 5.136, 5.929], [8.563, 7.337, 17.085], [1.971, 1.405, 9.977], [8.309, 4.967, 5.208], [3.469, 1.22, 21.421], [5.487, 7.884, 23.749], [5.488, 5.165, 23.565], [1.99, 6.42, 25.147], [1.989, 5.166, 23.565], [0.619, 0.992, 20.71], [8.936, 5.253, 21.374], [5.485, 1.164, 25.138], [7.156, 9.626, 21.702], [3.735, -0.129, 25.503], [2.101, 9.166, 19.844], [7.236, 9.002, 24.035], [0.237, 3.757, 24.053], [1.984, 2.639, 23.756], [3.651, 7.932, 19.438], [7.234, 2.311, 25.572], [8.984, 1.164, 25.141], [8.987, 2.642, 23.76], [1.988, 3.676, 19.967], [3.852, 2.705, 20.023], [5.987, 1.71, 17.239], [7.236, 7.566, 25.569], [1.98, -0.084, 23.552], [8.991, 5.17, 23.571], [8.984, -0.083, 23.552], [1.989, 7.886, 23.749], [3.243, 6.453, 20.823], [0.235, 2.311, 25.574], [5.485, -0.087, 23.551], [8.184, 7.007, 18.627], [3.737, 3.754, 24.045], [2.005, -0.221, 21.466], [0.28, 6.269, 20.869], [7.114, 8.366, 19.859], [3.738, 7.568, 25.568], [1.926, 5.116, 21.415], [0.086, 2.787, 19.976], [2.452, 8.103, 16.425], [7.645, 6.789, 21.166], [3.716, 3.937, 21.87], [5.488, 6.418, 25.148], [4.154, 0.345, 15.98], [5.604, 1.476, 20.101], [5.241, 4.051, 19.365], [7.234, -0.13, 25.508], [3.74, 5.123, 25.52], [0.399, 2.881, 17.929], [8.961, 9.295, 19.894], [5.158, 9.448, 19.837], [3.738, 9.002, 24.031], [7.357, 4.087, 21.878], [4.076, 8.779, 17.636], [7.238, 5.123, 25.525], [5.541, 7.012, 19.406], [8.988, 7.889, 23.757], [0.257, 9.253, 21.959], [9.188, 0.018, 21.395], [5.487, 2.638, 23.754], [0.245, 5.123, 25.528], [1.984, 1.164, 25.14], [0.151, 3.868, 21.868], [5.223, 0.075, 21.484], [4.972, 0.166, 17.916], [9.257, 8.815, 17.159], [0.239, 9.004, 24.033], [0.232, -0.131, 25.508], [8.99, 6.421, 25.153], [9.61, 4.183, 17.047], [7.237, 3.756, 24.05], [4.783, 4.851, 15.876], [3.735, 2.312, 25.569], [0.242, 7.567, 25.567], [7.212, 1.961, 13.588], [3.768, 9.178, 21.962], [1.879, 1.35, 16.547], [3.927, 1.936, 12.616], [1.732, 6.746, 15.062], [5.519, 7.07, 13.258], [0.236, 7.94, 19.218], [9.163, 4.253, 19.534], [3.365, 1.437, 18.454], [6.032, 1.032, 11.846], [5.988, 5.617, 17.514], [5.513, 5.491, 21.254], [5.624, 2.658, 15.105], [9.746, 6.238, 16.712], [2.166, 0.083, 11.758], [6.988, 8.653, 14.208], [6.942, 9.689, 18.098], [9.983, 3.811, 15.199], [5.273, 10.176, 13.694], [10.226, 5.865, 14.125], [9.37, 2.118, 12.861], [8.86, 1.024, 17.786], [3.806, 5.858, 14.137], [7.794, -0.228, 15.607], [7.34, 2.512, 18.975], [7.253, 7.227, 16.193], [5.892, 4.538, 13.24], [4.084, 8.285, 15.118], [1.385, 9.643, 16.825], [8.798, 1.786, 20.662]]}, "notes_on_the_results": {"known_limit": "Where our DFT code holds a lanthanide's 4f shell in the core, it uses pslibrary's PAW files with an added f projector. That projector was set by agreement with VASP, so a repeat in VASP isn't wholly independent. "}, "run_times": ["melt and quench of 2 cells with the learned potential PET-MAD, 64 runs (174 atoms): 2,315 to 6,805 s each on 4 vCPUs (AMD EPYC, Intel Xeon).", "r²SCAN relaxation in our DFT code, 128 runs (174 atoms): 188 to 1,014 s each on 16 vCPUs (AMD EPYC, Intel Xeon).", "HSE06 single point in our DFT code, 4 runs (174 atoms): 614 to 946 s each on 16 vCPUs (AMD EPYC, Intel Xeon)."]}